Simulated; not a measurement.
{"formula": "Li2In2SiS6", "space_group": "Cc", "property": "the gap in a hybrid made for molecules, with unscreened exchange at long range", "method": {"name": "a long-range corrected hybrid, starting from the crystal as relaxed in r²SCAN", "program": "dft", "settings": {"hybrid": "CAM-B3LYP"}, "run_in": "CAM-B3LYP", "as_run": ["The DFT code calculated the crystal as relaxed in r²SCAN, with no atom moved, in CAM-B3LYP, which has 19% exact exchange at short range and 65% at long range, with parameters fitted to molecules."], "in_general": "CAM-B3LYP (Yanai et al., 2004) and LC-ωPBE (Vydrov and Scuseria, 2006) lack a crystal's screening. Spin–orbit coupling and zero-point motion are left out. Allowing for those, in our tests CAM-B3LYP's gaps were 1 to 3 eV too wide in semiconductors and main-group oxides, and LC-ωPBE's 4 to 5, reaching 5 and 7 with partly filled d shells. CAM-B3LYP was within about 1 eV in alkali halides and alkaline-earth fluorides. The DFT code gives the levels and the moments. Our own scripts find the band edges, taking levels between the k-mesh's points from a like hybrid of shorter range."}, "notes": ["The DFT code calculated the crystal as relaxed in r²SCAN, with no atom moved, in CAM-B3LYP, which has 19% exact exchange at short range and 65% at long range, with parameters fitted to molecules."], "structure": {"cell": {"a": 12.17, "b": 7.077, "c": 12.15, "beta": 110.04}, "sites": [["Li", "4a", 0, 0.101, 0], ["Li", "4a", 0.2082, 0.2937, 0.6599], ["In", "4a", 0.0218, 0.4022, 0.3093], ["In", "4a", 0.344, 0.0694, 0.0046], ["Si", "4a", 0.2741, 0.2322, 0.2483], ["S", "4a", 0.0159, 0.2545, 0.4916], ["S", "4a", 0.2007, 0.2563, 0.0638], ["S", "4a", 0.2065, 0.0142, 0.7998], ["S", "4a", 0.2259, 0.4768, 0.3226], ["S", "4a", 0.3953, 0.2293, 0.6189], ["S", "4a", 0.4587, 0.2428, 0.3046]], "relaxed_in": "r²SCAN", "starting_structure": "a measured one from the Crystallography Open Database"}, "values": {"band_gap_by_CAM-B3LYP_in_eV": 6.03}, "notes_on_the_results": {"notes": ["Band gap (CAM-B3LYP): 6.03 eV, direct, at Γ. r²SCAN's own gap is 2.65 eV, and direct."]}, "run_times": {"this_calculation": ["CAM-B3LYP single point (22 atoms, 24 k-points): 72 s on 32 vCPUs (AMD EPYC).", "The DFT code, double-range-separated hybrid single point with band energies (22 atoms, 24 k-points, bands at 2 k-points): 76 s on 32 vCPUs (AMD EPYC).", "Together these used 79 vCPU-minutes."]}}